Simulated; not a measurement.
{"formula": "CaZn2IrO6", "space_group": "C2/c", "property": "effective masses", "method": {"name": "r²SCAN without spin–orbit coupling or phonons, as the bare bands' conductivity masses, averaged over each edge's carriers at 300 K", "program": "The DFT code and BoltzTraP2 26.3.1"}, "notes": ["A carrier's mass is the harmonic mean over directions.", "The distance to the next band is the least at one k-point, among the states within 0.1 eV of the edge.", "Spin–orbit coupling on its heavy atoms can change the masses markedly.", "The moments are held in their order, which a real crystal may have lost at 300 K. Another order, even of nearly the same energy, can halve or double a heavy mass.", "Coordinates of k are in the reciprocal axes of the conventional cell.", "The remaining notes are on the crystal's structure and ground state.", "The magnetic orders were compared without spin–orbit coupling, which is strong on Ir, and can change which is lowest.", "r²SCAN can choose the wrong magnetic order, or give one to a crystal that really has none."], "caution": "Some of these results are doubtful; see the notes after them.", "structure": {"cell": {"a": 9.416, "b": 9.428, "c": 5.55, "beta": 96.28}, "sites": [["Ca", "4e", 0, 0.0906, 0.25], ["Zn", "8f", 0.1778, 0.4075, 0.3015], ["Ir", "4e", 0, 0.7277, 0.25], ["O", "8f", 0.1039, 0.2707, 0.0624], ["O", "8f", 0.1164, 0.1156, 0.6375], ["O", "8f", 0.1275, 0.4122, 0.6369]], "relaxed_in": "r²SCAN", "starting_structure": "a calculated one from the Alexandria database"}, "values": {"electron_mass_mₑ": 3.4, "electron_masses_by_direction_mₑ": {"at 23° from c": 2.3, "along b": 3.9, "at 2° from [101]": 4.9}, "electron_density_of_states_mass_mₑ": 3.7, "effective_density_of_conduction_states_at_300_K_per_cm3": 1.8e+20, "conduction_bottom_at": "Γ", "distance_to_the_next_conduction_band_of_its_spin_eV": 0.17, "hole_mass_mₑ": 2.2, "hole_masses_by_direction_mₑ": {"at 21° from [101]": 1.2, "at 9° from [10−1]": 2.8, "along b": 6.3}, "hole_density_of_states_mass_mₑ": 2.6, "effective_density_of_valence_states_at_300_K_per_cm3": 1e+20, "valence_top_at": "zone-boundary point k = (1, 0, −0.5)", "distance_to_the_next_valence_band_of_its_spin_eV": 0.36}, "ground_state": {"method": "r²SCAN", "program": "dft", "energy_above_hull_meV_per_atom": 56, "magnetic_order": "antiferromagnetic"}, "notes_on_the_results": {"notes": ["The gap of these bands, 0.46 eV, is well under HSE06's, 1.67, but HSE06 can overstate the gaps of such compounds, so either may be the nearer.", "The real crystal may be a metal, without these band edges.", "The remaining notes are on the crystal's structure and ground state.", "Without a U, the gap in r²SCAN of a compound with moments on an open d shell can be several times too narrow."], "on_the_method": {"known_error": "We have no test on magnets or on bands as narrow as its electrons', whose masses depend strongly on the functional, and whose real carriers often hop as small polarons."}}, "run_times": {"this_property": ["r²SCAN single point with band energies, 5 runs (20 atoms, 160 k-points, spin-polarised): from 44 s (bands at 78 k-points) to 83 s (bands at 300 k-points) on 16 vCPUs (AMD EPYC), summing to 5.7 min.", "BoltzTraP2, band interpolation and Boltzmann transport (20 atoms, 10 bands, 546 irreducible k-points): 13 s on 4 vCPUs (AMD EPYC).", "Together these used 92 vCPU-minutes."]}}